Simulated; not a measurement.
{"formula": "Na2NiInF7", "space_group": "Pnma", "property": "refractive index and optical absorption", "method": {"name": "r²SCAN+U by independent particles, moved to HSE06's gap, without excitons, local fields, phonons or spin–orbit coupling", "program": "dft", "known_error": "We have no test on magnets, and in our tests on 54 other crystals with direct gaps over 1.2 eV, it missed the refractive index measured below the gap by 3% on average."}, "notes": ["In a magnet one shift for all transitions is crude, and those within an ion's own shell, which colour many such crystals, are missing.", "Spin–orbit coupling, which is left out, may change the gap and this spectrum.", "The onsets share the error of HSE06's gap. In our tests on 44 magnetic insulators of 3d metals, HSE06 missed the measured gap, mostly an edge of absorption, by 0.7 eV on average, and was usually too wide.", "The remaining notes are on the crystal's structure and ground state.", "In our tests on five chlorides and bromides, the gap in r²SCAN with a U was up to 1.5 eV too narrow. We have tested no fluoride, whose gap may be several eV too narrow.", "r²SCAN+U can choose the wrong magnetic order, or give one to a crystal that really has none."], "structure": {"cell": {"a": 10.249, "b": 7.311, "c": 7.458}, "sites": [["Na", "4a", 0, 0, 0], ["Na", "4c", 0.232, 0.25, 0.2542], ["Ni", "4b", 0, 0, 0.5], ["In", "4c", 0.2279, 0.25, 0.7271], ["F", "4c", 0.0742, 0.25, 0.4894], ["F", "4c", 0.1387, 0.25, 0.9781], ["F", "4c", 0.3472, 0.25, 0.5055], ["F", "8d", 0.1325, 0.5528, 0.3119], ["F", "8d", 0.128, 0.509, 0.7022]], "relaxed_in": "r²SCAN+U (U = 2.4 eV on Ni)", "starting_structure": "a calculated one from the Materials Project"}, "values": {"refractive_index_at_long_wavelengths": 1.46, "electronic_permittivity": 2.12, "refractive_index_at_589_nm": 1.47, "birefringence_at_long_wavelengths": 0.002, "birefringence_at_589_nm": 0.002, "abbe_number": 69, "onset_of_direct_absorption_at_1_per_μm_eV": 6.36, "onset_above_band_gap_eV": 0.97, "onset_of_direct_absorption_at_10_per_μm_eV": 7.33, "direct_absorption_at_589_nm_per_μm": 0, "efficiency_of_an_ideal_solar_cell_0.5_μm_thick_by_direct_absorption_percent": 0.0}, "ground_state": {"method": "r²SCAN+U", "program": "dft", "energy_above_hull_meV_per_atom": 0, "magnetic_order": "antiferromagnetic"}, "notes_on_the_results": {"notes": ["Every transition is moved up by 0.98 eV, which makes the least direct gap 5.39 eV, as in HSE06. That is also its band gap.", "The transition across r²SCAN+U's least direct gap, at Γ, is forbidden or nearly so: its Kane energy 2|p|²/m is under 0.01 eV. The first transition at that point whose mean Kane energy is 1 eV or more lies 1.77 eV higher.", "Direct absorption that is under 1 per μm, but can still matter in a thick piece, begins at the least direct gap of 5.39 eV.", "Some polarisation reaches 1 per μm at 6.30 eV, and at 6.42 eV all of them do, a spread of 0.12 eV. By axis, it is first reached at 6.30 eV along a, 6.42 eV along b and 6.34 eV along c.", "Up to 12 eV, the mean ε₂, smoothed by 0.1 eV, has peaks of 1.2 at 8.2 eV and 1.1 at 11.2 eV."]}, "run_times": {"this_property": ["HSE06 single point with band energies (44 atoms, 12 k-points, bands at 6 k-points, spin-polarised): 74 s on 32 vCPUs (AMD EPYC).", "r²SCAN+U single point with independent-particle optics (44 atoms, 72 k-points, 36-point k-mesh for the optics, 340 bands, k·p interpolation between the k-points, spin-polarised): 2.1 min on 16 vCPUs (AMD EPYC).", "r²SCAN+U single point with independent-particle optics (44 atoms, 72 k-points, 1 k-point for the optics, 93 empty bands, spin-polarised): 1.9 min on 16 vCPUs (AMD EPYC).", "Together these used 1.7 vCPU-hours."]}}